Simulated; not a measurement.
{"formula": "Sr2CrN3", "space_group": "P-1", "property": "vacancy", "of": {"defect": "Sr vacancy", "site": ["Sr", "2i", 0.3416, 0.557, 0.3032], "charge": 0}, "method": {"name": "r²SCAN supercell, relaxed in a fixed cell", "program": "dft", "known_error": "In 25 pure metals the vacancy's energy was 0.3 eV from the measured one on average and up to 1.1 eV off, and five vacancies other than O's in compounds with a gap were 0.2 to 1.1 eV too low; no alloy or metallic compound was checked, and of magnetic compounds only two oxides, whose O vacancies were 0.3 and 0.9 eV too high."}, "notes": ["It is in a supercell of 72 atoms that repeats every 10.3 Å.", "In the compound the chemical potential of Sr is at most its element's, and wherever it is lower, the vacancy costs less by as much.", "Only the neutral defect was calculated, though in a crystal with a gap a charged one may cost less.", "An element's sites are numbered in the order in which the structure lists them."], "caution": "Some of these results are doubtful; see the notes after them.", "structure": {"cell": {"a": 5.716, "b": 5.952, "c": 6.644, "alpha": 72.94, "beta": 67.99, "gamma": 64.38}, "sites": [["Sr", "2i", 0.0839, 0.1851, 0.1699], ["Sr", "2i", 0.3416, 0.557, 0.3032], ["Cr", "2i", 0.3617, 0.0575, 0.6819], ["N", "2i", 0.1327, 0.3542, 0.7372], ["N", "2i", 0.3089, 0.9163, 0.4923], ["N", "2i", 0.4003, 0.8377, 0.909]], "relaxed_in": "r²SCAN", "starting_structure": "a measured one from the Crystallography Open Database"}, "values": {"formation_energy_with_its_atom_put_in_its_element_eV": 3.38, "the_same_with_no_atom_moved_eV": 4.64, "element_as": "fcc Sr (space group Fm-3m, ferromagnetic in r²SCAN, unlike the real metal; the moments lower that metal by about 8 meV per Sr atom)", "change_of_net_moment_muB": 2.0}, "ground_state": {"method": "r²SCAN", "program": "dft", "energy_above_hull_meV_per_atom": 0, "magnetic_order": "none"}, "notes_on_the_results": {"notes": ["Those differ slightly, which adds to the error of any difference between the runs, and can by itself fail a check.", "Of the sites that DFT relaxed, the cheapest is Sr2.", "Relaxing moves the nearest atoms: 6 N by 0.08 to 0.37 Å outwards. The only distance that shortens by 0.4 Å or more, to under 3.6 Å, is N–Sr, from 3.17 to 2.75 Å.", "The crystal's gap in r²SCAN is 0.93 eV, and the vacancy leaves 2.0 empty states in it, about 0.3 eV above the valence band. Further empty levels lie down to about 0.1 eV under the conduction band.", "Many real oxides, nitrides and halides trap a hole on one or two anions beside a cation's vacancy, and a functional without exact exchange tends to spread it. So such a vacancy's empty levels may lie much deeper in the gap, and nothing here shows that it is a shallow acceptor.", "A learned potential (PET-OMat) gave DFT its first guesses, and found no other low minimum by pushing the atoms around this vacancy. From the undistorted crystal, DFT reached the same energy. Eight further starting structures for DFT had a new bond between two of the vacancy's anions. Those gave no clearly lower form. Also relaxed: Sr1 from its first guess, 0.60 eV higher (its largest move is Sr's 0.38 Å); Sr2 from a starting structure with bonded anions, 2.43 eV higher (its largest move is N's 1.40 Å and its shortest new contact is N–N at 1.33 Å); Sr2 from a starting structure with bonded anions, 3.17 eV higher (its largest move is N's 0.82 Å and its shortest new contact is N–N at 1.46 Å); Sr1 from a starting structure with bonded anions, 3.37 eV higher; Sr2 from a starting structure with bonded anions, 3.49 eV higher; Sr1 from a starting structure with bonded anions, 3.51 eV higher; Sr2 from a starting structure with bonded anions, 3.55 eV higher.", "The remaining notes are on the crystal's structure and ground state.", "At its size, the gap in r²SCAN is typically 20 to 40% too narrow, by our tests, and can be under half the real one."]}, "run_times": {"this_property": ["The learned potential PET-OMat, relaxations of a supercell with a vacancy (71 atoms, 2 defect positions): 1.7 min on 16 vCPUs (AMD EPYC).", "r²SCAN relaxation in a fixed cell, 22 runs (12 k-points): from 51 s (72 atoms, 6 steps) to 3.9 min (71 atoms, 25 steps) on 16 vCPUs (AMD EPYC), summing to 44 min.", "r²SCAN single point, 28 runs: from 17 s (12 atoms, 288 k-points) to 4.3 min (71 atoms, 48 k-points, spin-polarised) on 16 vCPUs (AMD EPYC), summing to 39 min.", "r²SCAN single point (12 atoms, 72 k-points): 15 s on 4 vCPUs (AMD EPYC).", "r²SCAN single point, 12 runs (71 atoms, 12 k-points, spin-polarised): 3.4 to 5.5 min each on 16 vCPUs (AMD EPYC), summing to 52 min.", "r²SCAN relaxation in a fixed cell (71 atoms, 12 k-points, spin-polarised, 18 steps): 75 min on 16 vCPUs (AMD EPYC).", "Together these used 56 vCPU-hours.", "Its runs, timed or not, include those on the perfect crystal, but not any shared ones behind its element's energy."]}}